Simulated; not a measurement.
{"formula": "KTl2CdBr5", "space_group": "Cmc2_1", "property": "electric field gradients and quadrupole couplings", "method": {"name": "r²SCAN+rVV10", "program": "dft", "known_error": "In our tests on 74 crystals, 83 quadrupole couplings of various elements lay typically 10% from the measured ones, and within 25% four times in five, though small ones can be far off."}, "notes": ["The gradients are for atoms at rest. Vzz is the tensor's principal value of largest size. A coupling is the size of eQVzz/h, for the isotope's tabulated quadrupole moment Q (Stone, IAEA, INDC(NDS)-0833, 2021). A site's number counts its element's sites in the structure's order.", "Spin–orbit coupling is left out, which can move the gradients at and beside Tl. In our tests it moved some heavy elements' by next to nothing, and Bi's in Bi₂Se₃ by over half.", "We haven't compared a gradient at Tl1 and Tl2 with measurement, so the known error doesn't cover it.", "The remaining notes are on the crystal's structure and ground state.", "Without spin–orbit coupling, the gap in r²SCAN+rVV10 of a halide of Tl or Pb is typically about 10% too narrow.", "With spin–orbit coupling a gap in r²SCAN+rVV10 is usually too narrow, so it needn't be nearer the real one than the gap without."], "caution": "Some of these results are doubtful; see the notes after them.", "values": {"sites": {"K": {"Vzz_1e21_V_per_m2": -2.8, "asymmetry": 0.67, "isotope": "39K", "quadrupole_coupling_size_MHz": 4.08, "highest_NQR_line_MHz": 2.18}, "Tl1": {"Vzz_1e21_V_per_m2": -8.34, "asymmetry": 0.07}, "Tl2": {"Vzz_1e21_V_per_m2": -9.91, "asymmetry": 0.53}, "Cd": {"Vzz_1e21_V_per_m2": -2.99, "asymmetry": 0.85}, "Br1": {"Vzz_1e21_V_per_m2": -7.88, "asymmetry": 0.71, "Vzz_axis": "towards a neighbouring K", "isotope": "79Br", "quadrupole_coupling_size_MHz": 58.8, "highest_NQR_line_MHz": 31.8}, "Br2": {"Vzz_1e21_V_per_m2": 13.7, "asymmetry": 0.56, "Vzz_axis": "towards a neighbouring Cd", "isotope": "79Br", "quadrupole_coupling_size_MHz": 102, "highest_NQR_line_MHz": 53.7}, "Br3": {"Vzz_1e21_V_per_m2": -13.1, "asymmetry": 0.57, "Vzz_axis": "at 89° to its shortest bond (to Cd)", "isotope": "79Br", "quadrupole_coupling_size_MHz": 97.6, "highest_NQR_line_MHz": 51.4}, "Br4": {"Vzz_1e21_V_per_m2": -10.3, "asymmetry": 0.62, "Vzz_axis": "along b", "isotope": "79Br", "quadrupole_coupling_size_MHz": 76.7, "highest_NQR_line_MHz": 40.8}, "Br5": {"Vzz_1e21_V_per_m2": 17.8, "asymmetry": 0.72, "Vzz_axis": "towards a neighbouring Cd", "isotope": "79Br", "quadrupole_coupling_size_MHz": 133, "highest_NQR_line_MHz": 72.1}}}, "structure": {"cell": {"a": 4.164, "b": 18.908, "c": 15.553}, "sites": [["K", "4a", 0, 0.0454, 0], ["Tl", "4a", 0, 0.3579, 0.1615], ["Tl", "4a", 0, 0.4264, 0.8026], ["Cd", "4a", 0, 0.2636, 0.4143], ["Br", "4a", 0, 0.0118, 0.6837], ["Br", "4a", 0, 0.1228, 0.4609], ["Br", "4a", 0, 0.2122, 0.0325], ["Br", "4a", 0, 0.2551, 0.7894], ["Br", "4a", 0, 0.4034, 0.3658]], "relaxed_in": "r²SCAN+rVV10", "starting_structure": "a calculated one from the Alexandria database"}, "ground_state": {"method": "r²SCAN+rVV10", "program": "dft", "energy_above_hull_meV_per_atom": 78, "magnetic_order": "none"}, "notes_on_the_results": {"notes": ["By Löwdin's projections, Br2's p orbital along the axis of Vzz holds 1.83 electrons, and the two across it 1.85 each on average; Br3's p orbital along the axis of Vzz holds 1.91 electrons, and the two across it 1.86 each on average; Br5's p orbital along the axis of Vzz holds 1.79 electrons, and the two across it 1.91 each on average. These counts move charge from anions to cations, so they compare only between sites with like neighbours, and to about 0.03 electron. In our tests an imbalance of under 0.2 electron followed the gradient poorly.", "Where the asymmetry is near 1, Vzz's sign and axis say little.", "The remaining notes are on the crystal's structure and ground state.", "The crystal's relaxation moved far from the starting structure."]}, "run_times": {"this_property": ["r²SCAN+rVV10 single point with electric field gradients (18 atoms, 80 k-points): 20 s on 16 vCPUs (Intel Xeon).", "r²SCAN+rVV10 single point (18 atoms, 80 k-points): 26 s on 16 vCPUs (Intel Xeon).", "Together these used 12 vCPU-minutes."]}}